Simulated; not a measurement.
{"property": "adsorption energy", "adsorbate": "benzotriazole", "adsorbate_name": "benzotriazole", "adsorbate_formula": "C6H5N3", "surface": "bare NiAl(110)", "series": ["Adsorption of aromatic rings on bare NiAl(110), changing the ring", "Adsorption of benzotriazole on bare silicides and aluminides, changing the compound"], "definition": "The energy of the slab with one adsorbate, less those of the relaxed clean slab and the free adsorbate, so that a negative one means binding. It has no zero-point, thermal or spin–orbit term.", "method": "Plane-wave PAW DFT, with a dipole correction and Gaussian smearing of 0.2 eV, extrapolated to none. r²SCAN+rVV10 relaxed the slabs at a cutoff of 570 eV with a shifted 2×2 mesh, and their energies are single points with a Γ-centred 3×3 mesh. rev-vdW-DF2 and vdW-DF2 each relaxed the lowest structure and its references again, with no search of its own (so a looser form may be lower in it) and with the slab scaled to its own lattice, at 510 eV (570 for vdW-DF2). The free adsorbate is in a box, at Γ with 0.01 eV of smearing, relaxed from a conformer that the learned potential OrbMol chose. The DFT code's cutoffs are the middle of a smooth edge, and its single points have its search for lower electronic states. The slab's runs have no spin.", "slab": "The slab was cut from the bulk crystal, with 4 atomic layers. The lowest 2 are held at the bulk's places. Its cell has 32 Ni and 32 Al, and one adsorbate on one side, which is 1.08 per nm².", "search": "The learned potential PET-MAD with D3 and another learned potential proposed poses from 240 starts and 64 further moves. DFT took a few steps in 10 trials, and went on to relax 4. The search was for the whole molecule, and didn't look for its reactions, whose products may lie much lower. Starts were put in contact, so a barrier may lie between the gas and a structure here.", "known_errors": "Against 16 measured energies of NH₃ and small organic molecules on Cu, Ag, Au and Pt, r²SCAN+rVV10 failed our check. It missed them by 0.22 eV on average (31% of their mean), always binding too strongly, and changes between like cases by 0.22 eV (42%). The other methods' errors in the energies were 11% in rev-vdW-DF2, 34% in vdW-DF2 and 55% in RPBE (4 cases). Against the RPA on its own structures, on Cu, Ru, Mo and TiN, r²SCAN+rVV10 bound molecules more strongly by 0.42 eV on average (44%, in 38 cases), and atoms and radicals by 0.45 eV (12%, in 17). rev-vdW-DF2 did so by 21% and 13%. In 70 random cases, two searches that were at least as thorough as this one differed by over 0.05 eV in five (by up to 1.2 eV, or about 50%), and in a sixth only one of them found a minimum with the molecule whole. So a lower structure is missed in a few per cent or more. In 25 cases, 1.3 to 2 times the area moved the energy by 0.02 eV on average (1%), and 0.19 at most. On ten metallic faces two more held layers moved CO's and O's energies by 0.06 eV on average (2%), and by 0.13 at most.", "adsorption_energy_eV": {"r²SCAN+rVV10": -1.17, "rev-vdW-DF2": -1.03, "vdW-DF2": -0.58}, "agreement": "The 3 functionals agree on the sign. They span 0.59 eV, or 50% of r²SCAN+rVV10's value.", "log10_of_the_desorption_rate_per_s": {"about": "Only an estimate, which takes the binding energy for the barrier. Its prefactor of 1e16 per second is assumed, and could be off by two or three powers of ten. Each 0.1 eV of error in the energy is about another, and r²SCAN+rVV10 mostly binds too strongly, so the true rate is probably higher, and may lie outside the range. A reaction may come first.", "150 °C": {"r²SCAN+rVV10": 2, "range_over_the_functionals": [2, 9]}, "300 °C": {"r²SCAN+rVV10": 6, "range_over_the_functionals": [6, 11]}}, "in_r²SCAN+rVV10": {"geometry": {"about": "A bond here is a distance within 0.4 Å of the sum of two covalent radii, or 0.3 Å with H.", "binding": "1 of its N is bonded to 1 Ni of the surface; 1 of its N is bonded to 1 Al of the surface.", "bonds_to_the_surface": {"adsorbate N (which had bonds to 2 N) to surface Ni": {"ang": [1.91], "bond_index_ICOBI": [0.29]}, "adsorbate N (which had bonds to 1 C and 1 N) to surface Al": {"ang": [2.01], "bond_index_ICOBI": [0.44]}}, "height_of_its_lowest_N_over_the_outermost_Al_and_Ni_ang": 1.87, "its_most_changed_bonds_free_and_adsorbed_ang": {"N–N": [[1.288, 1.329], [1.359, 1.346]]}, "largest_move_in_the_slab_but_for_H_ang": {"Ni": 0.2}, "shortest_distance_to_its_periodic_images_ang": 4.63}, "parts_of_the_energy_eV": {"straining_the_slab": 0.3, "straining_the_adsorbate": 0.08, "between_its_periodic_images_without_the_slab": 0.02, "joining_the_two_in_those_shapes": -1.57}, "rVV10's_term_within_the_whole_eV": -0.42, "bader_charges_e": {"net_on_the_adsorbate's_atoms": -0.33, "at_its_closest_bonds_before_and_after": {"adsorbate N (which had bonds to 2 N)": [-0.05, -0.2], "surface Ni": [-1.81, -1.23], "adsorbate N (which had bonds to 1 C and 1 N)": [-0.53, -0.89], "surface Al": [1.51, 1.83]}}, "dipole_of_the_free_adsorbate_debye": 4.06, "work_function_clean_and_covered_eV": [4.87, 3.16], "d_band_centre_of_the_clean_site_from_the_fermi_level_eV": {"Ni": -1.65}, "other_relaxed_structures": [{"binding": "1 of its N is bonded to 1 Al of the surface; 1 of its N is bonded to 1 Al and 1 Ni of the surface.", "closest_bonds": ["adsorbate N (which had bonds to 1 C and 1 N) to surface Al, 1.97 Å", "adsorbate N (which had bonds to 2 N) to surface Al, 2.02 Å"], "energy_from_the_same_zero_eV": -1.09}, {"binding": "2 of its N are each bonded to 1 Al and 1 Ni of the surface.", "closest_bonds": ["adsorbate N (which had bonds to 2 N) to surface Ni, 1.95 Å", "adsorbate N (which had bonds to 1 C and 1 N) to surface Ni, 1.98 Å"], "energy_from_the_same_zero_eV": -1.04}], "structure": {"about": "In Å, from the slab's nearest atom, with z along the outward normal.", "cell_ang": [[11.43, 0.0, 0.0], [-5.715, 8.082, 0.0], [0.0, 0.0, 27.0]], "adsorbate": ["C 0.95 -3.64 5.03", "C -0.06 -2.89 5.66", "C -0.63 -1.77 5.06", "C -0.14 -1.44 3.80", "N -0.44 -0.44 2.92", "N 0.29 -0.56 1.80", "N 1.11 -1.60 1.95", "C 0.87 -2.18 3.17", "C 1.44 -3.30 3.78", "H 1.35 -4.51 5.54", "H -0.42 -3.20 6.63", "H -1.42 -1.21 5.54", "H -1.22 0.21 2.89", "H 2.20 -3.87 3.27"], "nearest_atoms_of_the_slab": ["Ni 0.00 0.00 0.00", "Al 1.62 -2.14 0.09", "Al -1.41 -2.11 -0.09", "Ni 3.08 -0.05 -0.21", "Al 1.57 1.97 -0.02", "Al -1.38 2.00 0.01", "Ni 0.09 -4.09 -0.19", "Ni -2.80 -0.06 -0.16", "Ni 2.98 -4.11 -0.18", "Al 4.43 -2.10 0.03"]}}, "as_the_other_functionals_relaxed_it": {"rev-vdW-DF2": {"lattice_longer_by_percent": 0.8, "bond_from_its_N_to_Ni_ang": 1.93}, "vdW-DF2": {"lattice_longer_by_percent": 2.8, "bond_from_its_N_to_Ni_ang": 2.0}}, "orbital_levels_from_the_vacuum_eV": {"about": "An empty level within 1.2 eV of the vacuum is left out.", "r²SCAN+rVV10": {"free_adsorbate": {"highest_filled": -6.32, "lowest_empty": -2.14}}}, "runs_below": "They are those on the slab with its adsorbate, and any that ran out of memory. The references' had like inputs, and are left out with their warnings. The first steps were stopped after six on purpose, which the DFT code can call a failure.", "run_times": ["relaxations with a learned potential, and not DFT (78 atoms): 36 s on one shared H100.", "search for poses with the learned potential PET-MAD-S 1.6.0 and D3 (78 atoms): 1,078 s on 16 vCPUs (AMD EPYC).", "r²SCAN+rVV10 first steps from several poses in the DFT code, 3 runs (78 atoms): 350 to 632 s each on 8 vCPUs (AMD EPYC, Intel Xeon).", "r²SCAN+rVV10 relaxation, 4 runs (78 atoms): 95 to 538 s each on 8 vCPUs (AMD EPYC, Intel Xeon).", "r²SCAN+rVV10 single point, 3 runs (78 atoms): 265 to 477 s each on 8 vCPUs (AMD EPYC, Intel Xeon).", "rev-vdW-DF2 relaxation (78 atoms): 297 s on 8 vCPUs (AMD EPYC).", "rev-vdW-DF2 single point (78 atoms): 82 s on 8 vCPUs (Intel Xeon).", "vdW-DF2 relaxation (78 atoms): 1,613 s on 8 vCPUs (Intel Xeon).", "vdW-DF2 single point (78 atoms): 104 s on 8 vCPUs (Intel Xeon)."]}